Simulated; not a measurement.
{"material": "amorphous SiO₂/largely crystalline HfO₂ with an oxide layer of 50% In and 50% Sr", "family": "dipole layers between amorphous silica and largely crystalline hafnia", "design": {"dopant": "Sr", "codopant": "In", "share": 50}, "added_cations_1e14_per_cm2": {"In": 3.63, "Sr": 3.63}, "method": "Learned potentials made this structure. NEP89 quenched the two films, and PET-MAD relaxed them, and then, with every mass set to 25 u, melted the middle of the stack at 5000 K, held it at 3200 K for 4.5 ps, cooled it to 1400 K in 9 ps and then to 100 K, and relaxed it. r²SCAN at 500 eV (PAW, Γ point, dipole correction) then relaxed it for up to 12 steps, towards 0.12 eV/Å. Atoms tagged 0 stayed where the potentials put them, and those tagged 2 moved as one body. The undoped stacks' and crystalline oxides' values were calculated beforehand in the DFT code, with the same PAW files. A threshold shift is the vacuum step of a blank, which is the same stack with a layer of HfO₂, less this stack's.", "check_against_measurements": "This method missed its check: for six elements, differences between mean shifts were 0.32 V off, where 0.25 was allowed and predicting no change gives 0.44. That supports a large change's direction, and not its size. The other quantities are unchecked. No measured shift was compared for In. Measured with Sr alone, in other stacks: the most negative of five caps of unknown dose (Kirsch et al., Applied Physics Letters, 2008), whose shifts were 0.25 to 0.6 V in size (Sivasubramani et al., VLSI Symposium 2007).", "limits": "There is no silicon channel, gate metal or fixed charge, and the layer was put at the interface by hand. The potentials have no explicit long-range electrostatics. PET-MAD's energies favour large dipoles more than r²SCAN's do, so it probably exaggerates differences between layers. The slab's free faces can set its gap. The melt's height is fixed by an assumed volume for each oxide, which the added thickness mostly repeats.", "note": "This is one small glass. Its step scatters from glass to glass by 0.6 to 1.2 V, depending on the layer, so only the mean of many is a prediction. A state's shares are as the DFT code divides it among the atoms, and another division would give other shares.", "zero_of_the_shifts": "The blank only adds HfO₂ to HfO₂, which should shift nothing, yet its vacuum step lies 0.26 ± 0.05 V from that of the stack with no layer, for an unknown cause. So the zero of these shifts is unsure by about that much, and those from the blank were mostly more negative than the measured ones.", "threshold_shift_of_all_cells_V": {"mean": -0.814, "standard_error": 0.07, "cells": 127, "mean_from_the_stack_with_no_layer": -0.549}, "r2SCAN": {"vacuum_step_hafnia_less_silica_eV": -0.5, "slab_gap_eV": 2.755, "highest_filled_state_shares": {"Si": 0.01, "O": 0.92, "Hf": 0.03, "In": 0.0, "Sr": 0.04}, "lowest_empty_state_shares": {"Si": 0.08, "O": 0.55, "Hf": 0.0, "In": 0.36, "Sr": 0.02}, "threshold_shift_V": -1.475, "largest_force_left_eV_per_angstrom": 0.081, "dopants": {"In": {"effective_coordination_number": 4.26, "oxygen_bond_angstrom": 2.078, "share_of_its_oxygens_on_Si": 0.69, "share_of_its_oxygens_on_Hf": 0.25}, "Sr": {"effective_coordination_number": 5.4, "oxygen_bond_angstrom": 2.561, "share_of_its_oxygens_on_Si": 0.73, "share_of_its_oxygens_on_Hf": 0.36}}, "Si_O_Si_bridges": 40, "oxygens_on_one_Si": 16, "O_O_bonds": 0}, "structure_from_the_learned_potentials": {"cell_angstrom": [10.5, 10.5, 29.0], "elements": "Si Si O O O Si O Si Si O O Si O O Si O O O O O O Si O O Si Si Si Si O O O Si O O O O Si O Si O O O O O Si O O O Si O O Si O Si O O Si O O O Si O Si O O O O O Si O Si O O O O Hf O Hf O Hf O O Hf O Hf Hf O O Hf O O O Hf O Hf O Hf O O O Hf O Hf O Hf Hf O Hf O O O O O O O O O O O O Hf O O O O Hf Hf O O Hf O O O Hf Hf Hf O Hf O O Hf O O O In O In In O Sr O Sr Sr O O O O O Sr In O O", "tags": "011011000100011110110110101111011001110111111100100100111010000011000100212111112222122221121212211111221112212111212121221212121222212221112211111111111111111111", "positions_angstrom": [[5.265, 9.789, 6.184], [7.543, 5.771, 9.27], [9.801, 8.248, 12.266], [4.364, 3.748, 6.589], [8.428, 5.179, 10.447], [0.069, 1.622, 15.138], [2.082, 4.79, 7.239], [4.171, 7.804, 8.197], [0.012, 1.104, 6.911], [4.684, 0.557, 11.813], [4.382, 6.175, 7.916], [0.307, 8.926, 5.919], [2.952, 1.602, 7.394], [10.127, 2.47, 11.942], [10.23, 8.956, 10.858], [1.723, 4.181, 12.249], [5.4, 5.396, 11.976], [5.263, 8.869, 7.561], [7.788, 0.911, 12.201], [10.067, 0.022, 11.229], [6.665, 4.502, 8.709], [2.563, 8.02, 10.884], [1.753, 2.914, 9.141], [0.81, 10.486, 6.022], [9.339, 0.971, 12.355], [8.231, 9.89, 6.156], [9.261, 6.802, 12.911], [6.323, 6.728, 11.723], [1.757, 6.433, 13.84], [2.12, 1.576, 12.382], [0.596, 0.721, 8.409], [7.309, 9.614, 16.379], [0.742, 2.917, 14.312], [3.448, 6.298, 5.548], [4.139, 8.991, 5.258], [5.74, 8.188, 12.14], [3.452, 1.521, 11.4], [7.95, 2.155, 9.251], [2.056, 1.378, 8.727], [1.186, 8.652, 10.259], [9.157, 8.468, 9.736], [2.222, 6.464, 11.185], [6.604, 6.876, 10.09], [5.704, 3.277, 13.518], [5.356, 3.738, 12.03], [3.98, 3.061, 11.427], [1.498, 8.148, 5.128], [10.365, 4.466, 8.716], [1.119, 2.805, 12.736], [6.758, 9.815, 5.497], [2.825, 8.132, 7.339], [6.585, 3.028, 9.334], [8.307, 6.558, 8.008], [2.994, 7.885, 5.731], [3.79, 8.113, 9.759], [2.917, 0.837, 9.981], [1.426, 5.78, 12.442], [8.932, 0.849, 6.548], [7.676, 6.56, 12.642], [9.318, 9.075, 5.23], [3.603, 5.219, 6.809], [0.397, 2.699, 6.8], [4.455, 2.186, 7.195], [5.073, 0.924, 6.358], [6.404, 3.151, 10.935], [10.28, 5.737, 12.233], [5.297, 2.321, 8.594], [10.45, 8.149, 7.338], [1.056, 3.74, 7.909], [2.773, 8.82, 12.269], [9.045, 8.014, 8.167], [8.076, 9.159, 7.589], [2.142, 5.625, 23.812], [2.249, 8.63, 16.325], [9.138, 5.624, 23.809], [9.321, 8.469, 18.436], [7.171, 4.76, 18.094], [3.936, 5.784, 19.713], [7.084, 10.083, 17.994], [7.206, 0.639, 19.715], [9.131, 2.815, 23.868], [2.136, 0.374, 23.818], [0.389, 1.666, 23.446], [0.393, 0.412, 21.863], [9.224, 3.467, 17.842], [9.144, 9.504, 22.349], [9.142, 0.376, 23.82], [0.388, 3.139, 22.06], [3.89, 6.914, 23.444], [9.606, 2.153, 16.275], [5.638, 6.987, 19.967], [5.639, 8.064, 23.872], [7.438, 5.913, 19.746], [5.635, 0.374, 23.805], [2.183, 8.323, 18.31], [7.397, 0.407, 21.862], [2.14, 4.252, 22.341], [9.168, 4.523, 20.008], [2.107, 4.464, 20.273], [0.173, 2.123, 18.758], [5.786, 3.308, 18.355], [5.632, 9.718, 20.158], [9.135, 4.25, 22.343], [7.376, 5.661, 21.862], [0.385, 5.828, 19.687], [3.808, 0.536, 19.702], [1.236, 0.622, 15.559], [5.633, 4.254, 22.345], [2.142, 2.816, 23.869], [9.267, 7.101, 19.999], [2.14, 8.066, 23.87], [0.509, 9.69, 18.285], [2.196, 9.662, 20.16], [5.433, 1.738, 19.664], [7.394, 8.385, 22.06], [6.105, 8.492, 16.334], [5.635, 5.622, 23.823], [9.079, 10.039, 20.031], [3.878, 0.405, 21.857], [0.696, 4.486, 18.088], [5.64, 9.496, 22.341], [5.632, 2.814, 23.869], [0.35, 7.169, 17.97], [3.891, 8.381, 22.052], [7.247, 0.232, 15.26], [3.885, 1.665, 23.438], [2.078, 3.106, 18.752], [3.887, 3.129, 22.044], [5.69, 4.499, 20.232], [7.389, 6.914, 23.446], [0.393, 8.385, 22.05], [0.394, 5.662, 21.857], [7.382, 3.134, 22.05], [0.54, 0.498, 19.782], [0.392, 6.918, 23.44], [2.141, 9.502, 22.343], [3.894, 5.658, 21.86], [5.576, 8.351, 18.431], [2.218, 1.732, 20.245], [2.14, 6.913, 19.836], [7.385, 1.668, 23.44], [9.145, 8.064, 23.872], [3.857, 4.214, 18.363], [7.742, 2.266, 18.74], [5.937, 1.716, 14.794], [3.93, 9.664, 18.174], [4.479, 9.447, 13.159], [9.406, 3.448, 10.146], [4.35, 0.254, 14.722], [7.494, 6.311, 15.907], [9.897, 0.736, 13.869], [6.679, 10.331, 10.467], [0.609, 8.871, 14.55], [8.785, 8.893, 16.469], [9.149, 4.801, 16.452], [3.117, 1.551, 17.89], [9.457, 6.942, 14.489], [5.697, 2.69, 16.544], [0.723, 5.606, 15.832], [3.072, 0.103, 16.344], [3.967, 7.11, 18.101], [7.48, 7.422, 18.303]]}, "structure_after_r2SCAN": {"cell_angstrom": [10.5, 10.5, 29.0], "elements": "Si Si O O O Si O Si Si O O Si O O Si O O O O O O Si O O Si Si Si Si O O O Si O O O O Si O Si O O O O O Si O O O Si O O Si O Si O O Si O O O Si O Si O O O O O Si O Si O O O O Hf O Hf O Hf O O Hf O Hf Hf O O Hf O O O Hf O Hf O Hf O O O Hf O Hf O Hf Hf O Hf O O O O O O O O O O O O Hf O O O O Hf Hf O O Hf O O O Hf Hf Hf O Hf O O Hf O O O In O In In O Sr O Sr Sr O O O O O Sr In O O", "tags": "011011000100011110110110101111011001110111111100100100111010000011000100212111112222122221121212211111221112212111212121221212121222212221112211111111111111111111", "positions_angstrom": [[5.265, 9.789, 6.184], [7.567, 5.748, 9.246], [9.903, 8.056, 12.261], [4.364, 3.748, 6.589], [8.44, 5.124, 10.413], [0.491, 1.264, 15.022], [2.082, 4.79, 7.239], [4.171, 7.804, 8.197], [0.012, 1.104, 6.911], [4.82, 0.39, 11.645], [4.382, 6.175, 7.916], [0.307, 8.926, 5.919], [2.952, 1.602, 7.394], [10.266, 2.303, 11.908], [10.2, 8.851, 10.88], [1.817, 4.009, 12.088], [5.484, 5.261, 11.942], [5.263, 8.869, 7.561], [7.871, 1.087, 12.552], [9.71, -0.125, 11.188], [6.665, 4.502, 8.709], [2.551, 7.959, 10.835], [1.747, 2.908, 9.147], [0.81, 10.486, 6.022], [9.434, 0.893, 12.445], [8.231, 9.89, 6.156], [9.372, 6.569, 12.838], [6.416, 6.592, 11.704], [1.886, 6.235, 13.628], [2.278, 1.398, 12.287], [0.596, 0.721, 8.409], [7.8, 9.128, 16.124], [1.009, 2.67, 14.241], [3.448, 6.298, 5.548], [4.139, 8.991, 5.258], [5.895, 8.051, 12.138], [3.601, 1.392, 11.306], [8.012, 2.136, 9.194], [2.056, 1.378, 8.727], [1.185, 8.712, 10.302], [9.156, 8.367, 9.742], [2.187, 6.382, 10.974], [6.63, 6.814, 10.074], [5.848, 3.088, 13.47], [5.473, 3.604, 12.018], [4.104, 2.934, 11.375], [1.498, 8.148, 5.128], [10.365, 4.466, 8.716], [1.293, 2.624, 12.644], [6.758, 9.815, 5.497], [2.825, 8.132, 7.339], [6.63, 3.006, 9.285], [8.307, 6.558, 8.008], [2.994, 7.885, 5.731], [3.784, 8.112, 9.743], [2.97, 0.784, 9.902], [1.498, 5.608, 12.239], [8.932, 0.849, 6.548], [7.78, 6.372, 12.594], [9.318, 9.075, 5.23], [3.603, 5.219, 6.809], [0.397, 2.699, 6.8], [4.455, 2.186, 7.195], [5.073, 0.924, 6.358], [6.512, 3.03, 10.896], [10.354, 5.532, 12.045], [5.297, 2.321, 8.594], [10.45, 8.149, 7.338], [1.056, 3.74, 7.909], [2.817, 8.648, 12.259], [9.045, 8.014, 8.167], [8.076, 9.159, 7.589], [2.687, 5.073, 23.546], [2.763, 8.233, 16.053], [9.683, 5.073, 23.543], [9.868, 7.967, 18.19], [7.696, 4.252, 17.903], [4.479, 5.265, 19.448], [7.505, 9.609, 17.723], [7.723, 0.106, 19.462], [9.676, 2.263, 23.602], [2.682, -0.178, 23.552], [0.934, 1.114, 23.18], [0.938, -0.139, 21.597], [9.704, 2.994, 17.687], [9.689, 8.952, 22.083], [9.688, -0.176, 23.554], [0.933, 2.587, 21.794], [4.435, 6.362, 23.179], [9.993, 1.616, 16.178], [6.172, 6.472, 19.695], [6.184, 7.512, 23.606], [7.976, 5.426, 19.513], [6.18, -0.178, 23.539], [2.737, 7.824, 18.043], [7.942, -0.145, 21.596], [2.686, 3.7, 22.075], [9.716, 4.008, 19.754], [2.648, 3.948, 20.01], [0.697, 1.638, 18.555], [6.311, 2.78, 18.12], [6.163, 9.183, 19.906], [9.68, 3.698, 22.077], [7.921, 5.109, 21.597], [0.94, 5.324, 19.433], [4.346, 0.01, 19.457], [1.724, 0.313, 15.321], [6.178, 3.702, 22.079], [2.687, 2.265, 23.603], [9.827, 6.587, 19.753], [2.685, 7.515, 23.605], [1.067, 9.202, 18.014], [2.738, 9.129, 19.886], [5.958, 1.205, 19.41], [7.939, 7.833, 21.794], [6.669, 7.931, 16.092], [6.18, 5.07, 23.557], [9.612, 9.507, 19.744], [4.423, -0.147, 21.591], [1.223, 3.99, 17.827], [6.186, 8.944, 22.076], [6.177, 2.263, 23.603], [0.898, 6.68, 17.695], [4.436, 7.829, 21.786], [7.662, -0.284, 14.986], [4.43, 1.113, 23.173], [2.599, 2.601, 18.507], [4.432, 2.577, 21.778], [6.218, 3.976, 19.98], [7.934, 6.362, 23.181], [0.938, 7.833, 21.784], [0.939, 5.11, 21.592], [7.927, 2.583, 21.784], [1.072, -0.012, 19.523], [0.938, 6.366, 23.175], [2.686, 8.951, 22.077], [4.439, 5.106, 21.595], [6.112, 7.849, 18.162], [2.754, 1.208, 19.986], [2.684, 6.402, 19.565], [7.93, 1.116, 23.175], [9.69, 7.513, 23.606], [4.4, 3.708, 18.106], [8.262, 1.759, 18.564], [6.53, 1.373, 14.47], [4.469, 9.166, 17.907], [4.571, 9.276, 13.024], [9.471, 3.429, 10.185], [4.808, 0.047, 14.554], [7.753, 5.592, 15.714], [10.264, 0.445, 13.745], [6.982, 10.445, 10.548], [0.859, 8.496, 14.55], [9.339, 8.564, 16.283], [9.593, 4.263, 16.227], [3.688, 1.086, 17.656], [9.644, 6.54, 14.397], [6.408, 2.314, 16.264], [1.094, 5.156, 15.617], [3.545, -0.309, 16.131], [4.502, 6.596, 17.822], [8.037, 6.931, 18.065]]}, "run_times": ["melt and quench of 2 cells with the learned potential PET-MAD, 64 runs (162 atoms): 3,182 to 5,678 s each on 4 vCPUs (AMD EPYC, Intel Xeon).", "r²SCAN relaxation, 128 runs (162 atoms): 132 to 921 s each on 16 vCPUs (AMD EPYC, Intel Xeon).", "HSE06 single point, 4 runs (162 atoms): 503 to 770 s each on 16 vCPUs (AMD EPYC)."]}